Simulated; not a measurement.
{"formula": "SrSn8", "space_group": "I4/mmm", "property": "electric field gradients and quadrupole couplings", "method": {"name": "r²SCAN", "program": "dft", "known_error": "In our tests on 74 crystals, 83 quadrupole couplings of various elements lay typically 10% from the measured ones, and within 25% four times in five, though small ones can be far off."}, "notes": ["The gradients are for atoms at rest. Vzz is the tensor's principal value of largest size. A coupling is the size of eQVzz/h, for the isotope's tabulated quadrupole moment Q (Stone, IAEA, INDC(NDS)-0833, 2021). A site's number counts its element's sites in the structure's order.", "Spin–orbit coupling is left out, which can move the gradients at and beside Sn. In our tests it moved some heavy elements' by next to nothing, and Bi's in Bi₂Se₃ by over half.", "The remaining notes are on the crystal's structure and ground state.", "r²SCAN puts grey tin, the reference for Sn, about 0.1 eV per atom too far below white tin, the metal (against the real difference in Mehl et al., arXiv:2010.07168). So a metal's formation energy can be about 0.1 eV too high for each Sn atom, as our fit to measured intermetallics also finds, with a wide scatter. That changes its energy above the hull only where elemental Sn is a competing phase."], "caution": "Some of these results are doubtful; see the notes after them.", "structure": {"cell": {"a": 11.093, "c": 4.196}, "sites": [["Sr", "2a", 0, 0, 0], ["Sn", "8h", 0.318, 0.318, 0], ["Sn", "8i", 0.3403, 0, 0]], "relaxed_in": "r²SCAN", "starting_structure": "a calculated one from the Alexandria database"}, "values": {"sites": {"Sr": {"Vzz_1e21_V_per_m2": 0.32, "asymmetry": 0.0, "Vzz_axis": "along c", "isotope": "87Sr", "quadrupole_coupling_size_MHz": 2.38, "highest_NQR_line_MHz": 0.397}, "Sn1": {"Vzz_1e21_V_per_m2": 14.3, "asymmetry": 0.56}, "Sn2": {"Vzz_1e21_V_per_m2": 3.65, "asymmetry": 0.62}}}, "ground_state": {"method": "r²SCAN", "program": "dft", "energy_above_hull_meV_per_atom": 215, "magnetic_order": "none"}, "notes_on_the_results": {"notes": ["At Sn1 and Sn2, a coarser mesh of k-points may change the gradient by up to a quarter, or by 0.04 × 10²¹ V/m² where it is small.", "The remaining notes are on the crystal's structure and ground state.", "The crystal's relaxation moved far from the starting structure."]}, "run_times": {"this_property": ["r²SCAN single point with electric field gradients (9 atoms, 1,536 k-points): 28 s on 16 vCPUs (Intel Xeon).", "r²SCAN single point with electric field gradients (9 atoms, 768 k-points): 26 s on 4 vCPUs (Intel Xeon).", "Together these used 9.2 vCPU-minutes."]}}